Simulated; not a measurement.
{"formula": "SrMgIr2Ga2", "space_group": "P-3m1", "property": "optical response and colour of a metal", "method": {"name": "r²SCAN", "program": "dft", "known_error": "In our tests on 21 metals, its reflectance near 633 nm missed the measured one by 4 percentage points in the median, but by 19 to 28 in copper, TiN and AuAl₂, and in an earlier test by 38 in VN."}, "notes": ["The spectrum is that of independent particles, without local fields or spin–orbit coupling. The free electrons' damping isn't calculated, but taken as 0.1 eV. The transitions between bands are smeared by 0.1 eV, and their lifetimes, which would smooth peaks and dips, are left out.", "A reflectance is a flat surface's at normal incidence, and the colour is that of its mirror reflection in daylight. They and ε are means over polarisations. The film is free-standing and has that mean ε, and the sunlight is AM1.5G. The sphere is far smaller than the wavelength, and a value for a range is a mean over photon energy.", "The lowest plasmon is taken as the first energy at which ε₁ rises through zero with an ε₂ under 2, or under 5 if that zero is sharp. The strongest peak of energy loss can lie far higher. Over 8 eV ε₁ often grazes zero, so the plasmon can be many eV wide, and another zero could have counted. Its energy hasn't been tested against measurement."], "structure": {"cell": {"a": 4.309, "c": 7.313}, "sites": [["Sr", "1a", 0, 0, 0], ["Mg", "1b", 0, 0, 0.5], ["Ir", "2d", "1/3", "2/3", 0.3468], ["Ga", "2d", "1/3", "2/3", 0.7008]], "relaxed_in": "r²SCAN", "starting_structure": "a calculated one from the Alexandria database"}, "values": {"unscreened_plasma_energy_of_free_electrons_eV": 4.16, "least_unscreened_plasma_energy_over_polarisations_eV": 1.91, "polarisation_of_plasmon_and_onset": "across c", "lowest_plasmon_eV": 14.51, "interband_onset_eV": null, "reflectance_percent": {"450 nm": 52, "550 nm": 54, "633 nm": 57, "650 nm": 59}, "permittivity_at_633_nm": {"ε1": -2.5, "ε2": 14}, "interband_ε2": {"0.5 eV": 24, "0.75 eV": 35, "1 eV": 27, "1.25 eV": 22, "1.5 eV": 26, "2 eV": 14, "3 eV": 8.6, "5 eV": 5.6}, "plasmonic_quality_−ε1/ε2_at_633_nm": 0.19, "colour_CIELAB": {"L*": 79, "a*": -2, "b*": 4, "C*": 4}, "sunlight_absorbed_by_an_opaque_piece_percent": 43, "daylight_through_a_10_nm_film_percent": 30, "width_of_hyperbolic_range_eV": 0.01, "absorption_of_a_small_sphere_in_water_um2_per_um3": {"400 to 700 nm": 22, "700 to 1350 nm": 4.5}, "mean_interband_ε2_from_800_to_2500_nm": 27}, "ground_state": {"method": "r²SCAN", "program": "dft", "energy_above_hull_meV_per_atom": 23, "magnetic_order": "none"}, "notes_on_the_results": {"notes": ["The free electrons' plasma energy is 4.16 eV (4.9 across c and 1.9 along c). The plasmon is given for light polarised across c, where the crystal conducts best. That polarisation's ε₁ first rises through zero at 6.03 eV, but with an ε₂ of 3.4 that is too damped to count as a plasmon. With such a loss a zero counts only if its width is under a fifth of its energy, and this one's width is 4.03 eV. The lowest zero that is sharp, or has little loss, is the plasmon at 14.51 eV.", "Up to 8 eV, the mean ε₂ of the transitions between bands has a local peak of 38 at 0.8 eV. For light polarised across c, the ε₂ of the transitions between bands is already over 1 at 0.3 eV, the lowest energy that is looked at, so no onset is given. A clear window, in which it stays under 1 just above the plasmon, is looked for only where the plasmon lies under 5 eV.", "At 633 nm, by axis, ε is −9.5 + 14i across c and 11 + 13i along c. Depending on the polarisation, it reflects 65% across c and 42% along c, a contrast of 23 points.", "Between 0.5 and 5 eV, a small sphere of it in water absorbs with its most prominent peak at 4.12 eV, where its cross-section for each volume is 65 μm² per μm³ and ε is −2.0 + 5.3i for the polarisation that absorbs most. The sphere's plasmon needs ε₁ near −3.5 and a small ε₂.", "From 3.68 eV to 6.03 eV, ε₁ is negative for one polarisation and positive for another, and that is the widest of several such stretches. But to count as hyperbolic it has to be larger in size than ε₂ in both, and no such range is 0.05 eV wide. Within that stretch it comes nearest at 4.11 eV, where ε is −2.0 + 5.4i across c and 1.7 + 4.6i along c."]}, "run_times": {"this_property": ["r²SCAN single point with independent-particle optics (6 atoms, 600 k-points, 91 bands, k·p interpolation between the k-points): 51 s on 4 vCPUs (AMD EPYC)."]}}